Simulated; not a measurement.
{"formula": "Y2CoCu", "space_group": "P2_1/m", "property": "altermagnetism and spin splitting", "method": {"name": "r²SCAN", "program": "dft", "known_error": "Its classing of a given order agreed with a second analysis for all 137 antiferromagnets in our tests, so it is as sure as the calculated order and structure."}, "notes": ["The remaining notes are on the crystal's structure and ground state.", "r²SCAN puts the magnetic metals Cr, Fe and Co too low in energy beside many of their compounds, so one that has been made can seem unstable, most of all where that element is among its competing phases.", "r²SCAN can give a metal moments that are too large, or that the real one lacks, and can choose the wrong order."], "caution": "The crystal's structure or ground state is in some doubt; see the notes after the results.", "values": {"is_altermagnet": false, "largest_spin_moment_within_a_sphere_μB": 1.39}, "structure": {"cell": {"a": 5.779, "b": 3.957, "c": 7.934, "beta": 110.8}, "sites": [["Y", "2e", 0.2149, 0.25, 0.4353], ["Y", "2e", 0.2199, 0.25, 0.9239], ["Co", "2e", 0.6269, 0.25, 0.2808], ["Cu", "2e", 0.6387, 0.25, 0.7844]], "relaxed_in": "r²SCAN", "starting_structure": "a calculated one from the Alexandria database"}, "ground_state": {"method": "r²SCAN", "program": "dft", "energy_above_hull_meV_per_atom": 65, "magnetic_order": "antiferromagnetic"}, "notes_on_the_results": {"notes": ["In the calculated order, spins are parallel out to 3.96 Å, and opposed in all of the Co–Co pairs at 4.61 Å and in all at 4.67 Å. The real crystal's pattern can be another.", "It isn't an altermagnet, since an inversion takes one spin's atoms to the other's, which makes the two spins' bands the same at every k-point. None of the orders that were searched is one.", "The remaining notes are on the crystal's structure and ground state.", "Another structure of this formula, one built by analogy in space group Fm-3m, lies 11 meV per atom below the crystal."]}}